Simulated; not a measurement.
{"formula": "Hf6PtAu", "space_group": "Pm-3", "property": "relaxed structure and formation energy", "method": {"name": "r²SCAN", "program": "our DFT code", "known_error": "On alloys and other crystals with few anions or none in our tests, it missed measured formation enthalpies by 0.05 eV per atom and volumes by 1.5% on average. Its competing phases and elements may have used any of our builds. Put on one zero, their energies agreed within 0.13 meV per atom in nine of ten, but about one magnetic run in fifty ended in another state."}, "notes": ["A learned potential took the relaxation's first steps, and DFT finished it. No distortion of lower symmetry was looked for, except any that an order of spins or orbitals brings, so the crystal may be unstable against one.", "The values with spin–orbit coupling rest on a further run, with no atom moved. All the others leave it out. In our tests on six compounds, our DFT code and VASP differed by 0.01 eV per atom on average in the coupling's effect on the formation energy.", "The hull is built from a list of measured and predicted phases of these elements, in the same method. Most of those were relaxed by a learned potential and then loosely by DFT, which in a few left the potential's cell as it was.", "In our tests the cohesive energies of 22 transition metals missed by 0.4 eV per atom on average, and a compound carries its elements' errors in proportion.", "The states at the Fermi level are averaged over about 0.1 eV.", "The formation energy is relative to hcp Hf, fcc Pt and fcc Au.", "Our list of phases has no other structure of this formula, so none was compared."], "values": {"formation_energy_eV_per_atom": -0.426, "energy_above_hull_meV_per_atom": 64, "cohesive_energy_eV_per_atom": 6.34, "band_gap_eV": 0.0, "states_at_fermi_level_per_eV_per_atom": 0.94, "unenhanced_sommerfeld_coefficient_mJ_per_K2_per_mol_of_atoms": 2.21, "density_g_per_cm3": 15.35, "volume_Å3_per_atom": 19.79, "magnetic_order": "none", "formation_energy_with_spin_orbit_eV_per_atom": -0.445, "band_gap_with_spin_orbit_eV": 0.0, "states_at_fermi_level_with_spin_orbit_per_eV_per_atom": 0.9, "dimensions_of_bonding": 3, "is_polar": false, "nearest_neighbours_Å": {"Hf–Hf": 2.68, "Hf–Pt": 3.02, "Hf–Au": 3.03}, "neighbours": {"Hf": "10 Hf (1 at 2.68, 1 at 2.73 and 8 at 3.31 Å), 2 Pt at 3.02 Å and 2 Au at 3.03 Å", "Pt": "12 Hf at 3.02 Å [icosahedron]", "Au": "12 Hf at 3.03 Å [icosahedron]"}, "lowest_mixture_of_other_formulas": [{"formula": "Hf2Au", "space_group": "I4/mmm", "share_of_atoms": 0.375, "formation_energy_eV_per_atom": -0.461, "structure_is_from": "the Materials Project"}, {"formula": "Hf2Pt", "space_group": "Fd-3m", "share_of_atoms": 0.375, "formation_energy_eV_per_atom": -0.846, "structure_is_by_analogy": true}, {"formula": "Hf", "share_of_atoms": 0.25}], "energy_above_that_mixture_meV_per_atom": 64}, "structure": {"cell": {"a": 5.409}, "sites": [["Hf", "6f", 0.2477, 0, 0.5], ["Pt", "1a", 0, 0, 0], ["Au", "1b", 0.5, 0.5, 0.5]], "relaxed_in": "r²SCAN", "before_relaxation": {"source": "a calculated one from the Alexandria database", "space_group": "Pm-3", "cell": {"a": 5.431}, "sites": [["Hf", "6f", 0.248, 0, 0.5], ["Pt", "1a", 0, 0, 0], ["Au", "1b", 0.5, 0.5, 0.5]]}}, "notes_on_the_results": {"notes": ["No lower state came from starting with parallel or opposed spins."]}, "run_times": {"relaxation_and_ground_state": ["The learned potential PET-MAD, first guess at the structure, which DFT may not use (8 atoms): 12 s on 4 vCPUs (Intel Xeon).", "Our DFT code, r²SCAN single point, 12 runs (8 atoms): from 6 s (54 k-points, spin-polarised) to 63 s (250 k-points, spin-polarised, light settings) on 4 vCPUs, summing to 4.0 min.", "Our DFT code, r²SCAN single point, 5 runs (16 atoms, spin-polarised, light settings): from 16 s (5×5×5 k-mesh) to 27 s (128 k-points) on 16 vCPUs, summing to 1.7 min.", "Our DFT code, r²SCAN relaxation (8 atoms, 250 k-points, 5 steps): 31 s on 4 vCPUs (Intel Xeon).", "Our DFT code, r²SCAN single point with band energies (8 atoms, 250 k-points, bands at 98 k-points): 33 s on 4 vCPUs (Intel Xeon).", "Our DFT code, r²SCAN single point with density of states (8 atoms, 108 k-points, 864-point k-mesh for the density of states): 12 s on 4 vCPUs (Intel Xeon).", "Our DFT code, r²SCAN+SOC single point with density of states (8 atoms, 108 k-points, 864-point k-mesh for the density of states): 11 s on 16 vCPUs (AMD EPYC).", "Together these used 52 vCPU-minutes."]}}